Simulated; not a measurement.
{"formula": "LiVO2", "space_group": "R-3m", "property": "relaxed structure and ground state", "method": {"name": "RPBE", "program": "dft", "in_general": "The crystal is relaxed with density functional theory in a plane-wave PAW code, using RPBE, a GGA functional, with spin. DFT starts from a learned potential's guess (PET-MAD or PET-OMat) where that lies near the starting structure, and from the starting structure too where the guess goes far. A few collinear magnetic orders are tried wherever a moment survives, and the relaxation keeps the starting symmetry unless such an order lowers it. All this is at 0 K, for perfectly ordered crystals, without zero-point energy, spin–orbit coupling, a Hubbard U or long-range dispersion forces.", "caveats": ["The ground state's runs didn't search the filling of the open d or f shell, so a state of lower energy, perhaps with a gap, may have been missed."]}, "caution": "Some of these results are doubtful; see the notes after them.", "values": {"volume_Å3_per_atom": 9.17, "density_g_per_cm3": 4.07, "formation_energy_eV_per_atom": -2.098, "band_gap_eV": 0.0, "magnetic_order": "antiferromagnetic", "net_spin_moment_μB_per_formula_unit": 0.0, "largest_atomic_spin_moment_μB": 1.31}, "structure": {"cell": {"a": 2.904, "c": 15.063}, "sites": [["Li", "3a", 0, 0, 0], ["V", "3b", 0, 0, 0.5], ["O", "6c", 0, 0, 0.2442]], "relaxed_in": "RPBE", "starting_structure": "a calculated one from the Materials Project", "before_relaxation": {"space_group": "R-3m", "cell": {"a": 2.888, "c": 14.577}, "sites": [["Li", "3a", 0, 0, 0], ["V", "3b", 0, 0, 0.5], ["O", "6c", 0, 0, 0.2451]]}}, "notes_on_the_results": {"notes": ["Relaxed LiVO₂: space group R-3m, 4 atoms in the primitive cell, 9.17 Å³ per atom, 4.07 g/cm³", "Neighbours: Li has 6 O at 2.15 Å [LiO₆ octahedron, angles 85 to 95°]. V has 6 O at 2.04 Å [VO₆ octahedron]. O has 3 V at 2.04 Å and 3 Li at 2.15 Å. The shortest Li–Li distance is 2.90 Å, V–V 2.90 Å and Li–V 3.02 Å.", "Formation energy: −2.098 eV per atom, from bcc Li (space group Im-3m), bcc V (space group Im-3m) and O₂ molecules.", "Magnetism: undecided, since the states that were compared may fill their orbitals differently. The results here are for the one that ends lowest, which is antiferromagnetic, with no net moment. Spins are opposed in 2/3 of the V–V pairs at 2.90 Å. The spins form (110) layers 1.5 Å apart, two up and two down. The moments within atomic spheres, whose radii are about 0.4 of each atom's shortest bond and so grow with it, are V ±1.31 μB.", "This is the lowest state found from 14 collinear starts. On the structure relaxed from parallel spins, rougher runs with fewer k-points give the states these energies in meV per V, by the share of V–V pairs that are opposed: this order (2/3 at 2.93 Å, 1/3 at 5.08 Å and 1/3 at 5.27 Å), −58; 2/3 at 2.93 Å, 1/3 at 5.08 Å and 2/3 at 5.27 Å, −58; 2/3 at 2.93 Å, 1/3 at 5.08 Å and half at 5.27 Å, −57; 2/3 at 2.93 Å, 2/3 at 5.08 Å and 2/3 at 5.27 Å, −57; parallel, 0. With each relaxed and with the full k-points, this state lies 94 meV per V below parallel spins. The list leaves out further states, from −54 up.", "This order drops a symmetry axis through the V ions, whose partly filled d level can then take a filling of its orbitals that parallel spins may have missed. So its difference from parallel spins may not be a coupling of the spins and isn't counted as one, and the order is in doubt.", "This order strains the crystal by up to 1.2% and shifts atoms by up to 0.06 Å, which is averaged out in the structure above. Before that averaging, V has 6 O (2 at 2.00, 2 at 2.04 and 2 at 2.09 Å).", "Band gap (RPBE): none, as the valence and conduction bands overlap, by at least 0.03 eV. The density of states at the Fermi level, averaged over about 0.1 eV, is 0.21 per eV per atom."], "on_the_method": {"caveats": ["This order drops a symmetry axis through the V ions, whose partly filled d level can then take a filling of its orbitals that parallel spins may have missed. So its difference from parallel spins may not be a coupling of the spins and isn't counted as one, and the order is in doubt."]}}, "run_times": {"this_calculation": ["RPBE single point, 19 runs: from 3 s (4 atoms, 500 k-points, light settings) to 13 s (16 atoms, 128 k-points, spin-polarised, light settings) on 4 vCPUs (AMD EPYC), summing to 92 s.", "RPBE single point, 5 runs (spin-polarised): from 8 s (16 atoms, 400 k-points, light settings) to 19 s (8 atoms, 3,456 k-points) on 16 vCPUs, summing to 65 s.", "RPBE relaxation (4 atoms, 1,323 k-points, spin-polarised, 7 steps): 8 s on 4 vCPUs (AMD EPYC).", "RPBE relaxation, 5 runs (spin-polarised): from 9 s (8 atoms, 490 k-points, 6 steps) to 20 s (8 atoms, 3,456 k-points, 4 steps) on 16 vCPUs, summing to 64 s.", "RPBE single point with band energies, 3 runs (16 atoms, 1,728 k-points, spin-polarised): from 13 s (bands at 11 k-points) to 64 s (bands at 449 k-points) on 16 vCPUs, summing to 96 s.", "Together these used 67 vCPU-minutes."]}}